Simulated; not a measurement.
{"what": "One Ar atom of 50 eV hits bare W(110), at 55° from the normal, as an ion from a plasma would", "aimed_at": "point 1 of an evenly scattered sequence, travelling at 198° from the x axis", "series": "Other records change one of the energy, the projectile, the angle, the aim and the surface.", "method": "Born–Oppenheimer dynamics on r²SCAN forces from plane-wave PAW DFT in VASP, at a cutoff of 400 eV, with the PAW files W_sv_GW and Ar_GW, the Γ point, Gaussian smearing of 0.2 eV and no dipole correction. Our script moved the atoms by velocity Verlet, with a varying time step. The slab was relaxed in r²SCAN, to forces of 0.03 eV/Å, and starts at rest, with no thermal or zero-point motion. The Ar arrives as a neutral atom with 50 eV far from the surface, and stands for an ion that has been neutralised on its way in. The atoms at the slab's back are on weak springs, with friction and a mass of at least 16 daltons, so that they take up the shock as a deep solid would. Atoms over 5.4 Å to the side of the first contact have a weaker friction, which takes up what would have spread sideways, unless the projectile has touched them or they're off their sites. Spin-polarised states are tried as atoms come loose, but only for H and for those with two or more unpaired electrons when free, and not always for fast ones, which can be taken out from 1 Å beyond a bond's length. If a trial's state is lower, and the atom or group that gains the moment is loose, that gets the difference back as motion, having been pulled back by too high a state. Otherwise the difference is lost. Whatever comes clear of the slab is taken out of the cell, and its energy is corrected for the rest of its way by calculating it and the slab apart. The run ends 60 fs after the last atom had 1 eV or was on its way out, or at a limit of time or steps. It goes on for up to 510 fs after the hardest collision while a halogen, or a projectile heavier than He, is driven in and most of the energy is potential, since it may then rebound. If a bond has changed, an atom other than H is over 2 Å from its place, or the slab has gained or lost an atom, it's then relaxed with its back held, which is a sudden quench.", "surface": "The slab was cut from the bulk crystal, with 5 atomic layers. The lowest 2 are held at the bulk's places. For this impact it was repeated sideways, to 2.17 times the area. The cell is W₁₃₀, over 184 Å², and 8.9 Å thick. Here only 26 atoms count as its back, and the rest are free.", "known_errors": "This is one trajectory, and no yield or mean. The first collision changes smoothly with the aim and the energy, but what leaves and what damage stays can change wholly with a shift of a few tenths of an Å, as a real surface's vibrations would bring. The surface is undamaged, where one under a plasma is soon disordered. The electrons stay in their ground state, so an ion's neutralisation energy and any heating of the electrons are left out. The usual cells' sizes and frictions were tested with the learned potential NEP89 and a ZBL repulsion, on 780 impacts of Ar at 25 to 75 eV on 13 surfaces, against cells of about 800 to 1,500 atoms, which for the amorphous ones were wider but no deeper. The projectile's fate was the same in 97%, and the energy that it kept differed by a mean 0.4% of the impact's. Where either cell lost an atom off its top, both lost as many in about 70%. The counts of broken bonds differed by 28% of their mean. In r²SCAN this method passed our check against measured scattering and trapping of noble gases on Pt and W, which doesn't test damage or sputtering. For Xe of 4 to 14 eV on Pt(111), the 89 of 96 trajectories that left at the measured angles lost a mean 47% of their energy, against 53% measured at 800 K (Rettner, Barker and Bethune, Phys. Rev. Lett. 67, 2183 (1991), read off a later replot). Their mean error was 11% of the loss, and 34% of its larger changes, of which 94% had the right sign. That met the mark that we had set beforehand. Of He atoms of 8, 15 and 25 eV on W(100), in a narrower cell of 64 atoms with the c(2×2) reconstruction, 0 of 32, 4 of 32, 9 of 32 weren't reflected, which a thin slab and a short run overstate, against 1%, 6%, 20% measured (van Gorkum and Kornelsen, Radiat. Eff. 52, 25 (1980)). That met the mark that we had set beforehand.", "depths": "Depths count down from the host's top, which is the highest atom of its own elements in the slab at rest, outside any loose molecule, and are negative above that. Bonds are judged by distance.", "first_atoms_near_the_line_of_flight_in_r²SCAN": [{"atom": "W", "depth_Å": 0.0, "off_the_line_by_Å": 1.28, "bonded_to": "10 W", "its_shortest_bond_Å": 2.67, "Bader_charge_e": -0.06}, {"atom": "W", "depth_Å": 0.0, "off_the_line_by_Å": 1.59, "bonded_to": "10 W", "its_shortest_bond_Å": 2.67, "Bader_charge_e": -0.06}, {"atom": "W", "depth_Å": 0.0, "off_the_line_by_Å": 1.02, "bonded_to": "10 W", "its_shortest_bond_Å": 2.67, "Bader_charge_e": -0.06}, {"atom": "W", "depth_Å": 2.15, "off_the_line_by_Å": 1.72, "bonded_to": "14 W", "its_shortest_bond_Å": 2.67, "Bader_charge_e": 0.05}], "outcome_in_r²SCAN": "The Ar is reflected, and keeps 44.95 eV (89.9% of its energy). Nothing else leaves within 168 fs. No bond is left broken or new.", "the_trajectory_in_r²SCAN": {"fs": 168, "steps": 134, "the_projectile's_greatest_depth_Å": -1.47, "its_closest_approaches_Å": {"W": 1.63}, "what_came_clear": [{"what": "Ar", "through": "the top", "clear_after_fs": 106, "kinetic_energy_far_away_eV": 44.95, "degrees_from_the_normal": 69, "turned_by_degrees": 56, "cost_of_the_rest_of_its_way_when_taken_out_eV": 0.02}], "greatest_kinetic_energy_of_one_of_the_slab's_atoms_eV": {"W": {"in_the_trajectory": 3.98, "from_a_head-on_collision_of_two_free_atoms": 29.33}}, "where_the_energy_is_at_the_end_eV": {"the_motion_of_all_that_left": 44.95, "the_motion_of_all_that_stayed": 2.51, "potential_energy": 2.08, "taken_up_by_friction": 0.25, "lost_by_the_total's_error": 0.2}, "some_steps": {"columns": ["fs", "the projectile's depth, Å", "its kinetic energy, eV", "its nearest atom, Å", "the slab's kinetic energy, eV", "the potential energy, eV"], "rows": [[0.8, -4.23, 50.02, "W 4.31", 0.0, -0.03], [5.0, -3.86, 50.0, "W 3.87", 0.0, -0.03], [9.2, -3.49, 49.97, "W 3.50", 0.0, -0.01], [13.4, -3.11, 49.85, "W 3.21", 0.0, 0.09], [17.6, -2.74, 49.54, "W 3.04", 0.0, 0.4], [21.8, -2.37, 48.97, "W 2.73", 0.0, 0.98], [26.0, -2.01, 47.66, "W 2.19", 0.01, 2.27], [30.4, -1.68, 41.01, "W 1.76", 0.16, 8.76], [33.3, -1.53, 35.29, "W 1.63", 0.94, 13.79], [44.7, -1.59, 41.63, "W 2.07", 4.07, 4.24], [62.7, -2.29, 44.14, "W 2.50", 2.66, 3.12], [84.8, -3.42, 45.05, "W 3.56", 1.78, 3.07], [102.4, -4.34, 44.99, "W 4.55", 1.77, 3.02], [144.1, null, null, null, 1.55, 3.12]]}}, "the_hardest_collision": {"about": "The step with the greatest force on the projectile, before anything had left. Its potential energy counts from the slab at rest and the projectile far away, and is a single point in each method on r²SCAN's structures. ", "fs": 33.3, "depth_Å": -1.53, "nearest_atom": "W", "distance_Å": 1.63, "r²SCAN_force_eV_per_Å": 50.4, "the_projectile's_kinetic_energy_eV": 35.29, "potential_energy_eV": {"r²SCAN": 13.79, "r²SCAN+rVV10": 13.58, "PBEsol": 13.02, "RPBE": 14.44}, "the_methods'_spread": "1.42 eV, which is 3% of the impact's energy"}, "starting_structure": {"about": "36 atoms at and beneath the first contact, relaxed in r²SCAN. All places are in Cartesian Å, with x and y from the aim, and z from the host's top. The line of flight crosses x = y = 0 at z = 2.00.", "cell": [[8.579, -10.784, 0.0], [13.821, 4.044, 0.0], [0.0, 0.0, 22.9]], "atoms": ["W 2.27 0.71 0.00", "W -0.11 2.05 0.00", "W -0.59 -0.64 0.00", "W 1.80 -1.99 0.00", "W 2.75 3.40 0.00", "W 4.66 -0.64 0.00", "W 5.13 2.05 0.00", "W -2.97 0.70 0.00", "W 0.37 4.75 0.00", "W -1.06 -3.34 0.00", "W 4.18 -3.34 0.00", "W -2.49 3.40 0.00", "W 1.32 -4.69 0.00", "W -3.45 -1.99 0.00", "W 3.23 6.10 0.00", "W 5.61 4.75 0.00", "W 0.84 0.03 -2.15", "W 1.32 2.73 -2.15", "W 3.70 1.38 -2.15", "W 3.23 -1.32 -2.15", "W -1.54 1.38 -2.15", "W 0.37 -2.67 -2.15", "W -2.02 -1.32 -2.15", "W -1.06 4.07 -2.15", "W 4.18 4.07 -2.15", "W 2.75 -4.01 -2.15", "W 6.08 0.03 -2.15", "W 1.80 5.42 -2.15", "W 5.61 -2.67 -2.15", "W 2.27 0.70 -4.40", "W -0.11 2.05 -4.40", "W -0.59 -0.64 -4.40", "W 1.80 -1.99 -4.40", "W 2.75 3.40 -4.40", "W 4.66 -0.64 -4.40", "W 5.13 2.05 -4.40"]}, "run_times": ["r²SCAN relaxation in VASP, 2 runs (130 atoms): 6,508 to 8,967 s each on 32 vCPUs (AMD EPYC).", "single points of a free atom or molecule in VASP, in several spin states (r²SCAN) (1 atoms): 32 s on 16 vCPUs (AMD EPYC).", "a leg of a r²SCAN trajectory in VASP, 3 runs (131 atoms): 6,760 to 12,204 s each on 32 vCPUs (Intel Xeon).", "single points in VASP (r²SCAN, r²SCAN+rVV10, PBEsol, RPBE), 2 runs (130 to 131 atoms): 1,036 to 1,585 s each on 32 vCPUs (AMD EPYC, Intel Xeon).", "single points of a free atom or molecule in VASP, in several spin states (r²SCAN, r²SCAN+rVV10, PBEsol, RPBE) (1 atoms): 54 s on 16 vCPUs (AMD EPYC).", "r²SCAN single point in VASP, with Bader's charges by critic2 (130 atoms): 938 s on 32 vCPUs (AMD EPYC)."]}